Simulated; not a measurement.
{"formula": "Mg3N2", "space_group": "Ia-3", "property": "a calculation that gave no result", "of": {"calculation": "a search for hops in a learned potential", "settings": {"ion": "N", "by": "interstitial"}}, "method": {"name": "a search for hops in a learned potential, for the crystal as relaxed in r²SCAN", "program": "UPET 0.3.1, and the DFT code"}, "notes": ["The remaining notes are on the crystal's structure and ground state.", "The gap in r²SCAN is typically 20 to 30% too narrow, by our tests."], "structure": {"cell": {"a": 9.932}, "sites": [["Mg", "48e", 0.0978, 0.139, 0.6323], ["N", "8a", 0, 0, 0], ["N", "24d", 0.2808, 0, 0.25]], "relaxed_in": "r²SCAN", "starting_structure": "a calculated one from the Materials Project"}, "ground_state": {"method": "r²SCAN", "program": "dft", "energy_above_hull_meV_per_atom": 0, "magnetic_order": "none"}, "notes_on_the_results": {"notes": ["No barrier is given for interstitial N, since the search in the learned potential failed to reach the saddle of a hop that may decide the barrier, and a second search, in PET-OMat, gave no sound path either. So DFT had no sound path to calculate. The search ran in the learned potential PET-MAD, in a supercell of 80 atoms that repeats every 9.9 Å, with the crystal's lattice held. The interstitial and its saddles were then relaxed again in a cell of 320 atoms (17.2 Å), whose energies are given. The potential has no notion of charge. The interstitial can rest in several forms. Form A is at (0.54, 0.04, 0.46), with 3 Mg at 2.05 Å and 1 N at 1.42 Å. Form B, which is 0.43 eV higher, is at (0.07, 0.20, 0.23), with 3 Mg at 2.01 to 2.06 Å and 1 N at 1.39 Å. Energies are counted from the interstitial's lowest form. The interstitial's lowest hops are one from form B to form B, in which 2 atoms move together, by 0.98 and 0.98 Å, with its saddle at 0.50 eV; one from form A to form B, of 3.08 Å, at 1.83 eV; one from form A to form B, in which 2 atoms move, but not in step, by 3.18 and 0.98 Å, at 1.84 eV; one from form B to form B, in which 2 atoms move, but not in step, by 3.03 and 0.98 Å, at 2.15 eV; one from form A to form B, of 3.40 Å, at 2.20 eV. Of 35 candidate hops, 22 were followed to a saddle, and 8 of those proved to be several hops in a row. As the potential relaxes them, without DFT, the hops that it followed to a saddle cross the crystal in all three directions at 1.83 eV, which is at best an upper limit. That figure doesn't count as a value. Halfway along, and roughly relaxed by the potential in the smaller cell, one hop whose saddle wasn't reached lies at 2.28 eV. The search broke down there, so that is no result. Its band had its highest image at 5.31 eV when given up, which is no result either. The search was then repeated with PET-OMat as the potential. As the potential relaxes them, without DFT, the hops that it followed to a saddle cross the crystal in all three directions at 1.78 eV, which is at best an upper limit. That figure doesn't count as a value. Halfway along, and roughly relaxed by the potential in the smaller cell, one hop whose saddle wasn't reached lies at 1.03 eV. The search broke down there, so that is no result. Its band had its highest image at 3.04 eV when given up, which is no result either. Every barrier, place, length and energy here, but the perfect crystal's, comes from structures that the learned potential relaxed and DFT didn't. Fixed settings of the search for hops, unless a run says otherwise: BFGS relaxes the defect's forms to 0.015 eV/Å or for 150 steps, whichever comes first. Each hop is first relaxed halfway along, in up to 5 of the roomiest ways past the atoms in between. Only hops that may bear on a barrier, and a few more, get a band, by one of those ways. Another way gets one only if its middle lies below that band's top, so a lower way can be missed. A band starts with 5 to 9 images between its ends, and has springs of 1 eV/Å² and the improved tangent. FIRE moves it to 0.3 eV/Å or for 25 steps, and then, with its top image climbing and looser limits for the others, to 0.04 eV/Å or for 80 steps. A band that passes a resting place is split there. A top image that hasn't settled is then moved on its own, by BFGS. A hop is given up if its ends relax to other places, if over 0.12 eV/Å is left on its top image, or if an atom jumps over 2.2 Å between images. In a larger cell BFGS relaxes each form and saddle to 0.01 eV/Å or for 110 steps, with a saddle kept from moving along its band. Any band still running 120 minutes into the search is stopped, and so is any relaxation at 180 minutes. Within one search, any second potential only recalculates the energies, with no atom moved, and its figures aren't given here."]}, "run_times": {"this_calculation": ["The learned potential PET-MAD, relaxations and nudged elastic bands for an interstitial's hops, then single points of the smaller cell in PET-OMat (81 atoms, at least 22 paths, minima and saddles relaxed again with 321 atoms): 2.0 h on 16 vCPUs (AMD EPYC).", "The learned potential PET-OMat, relaxations and nudged elastic bands for an interstitial's hops, then single points of the smaller cell in PET-MAD (81 atoms, at least 23 paths, minima and saddles relaxed again with 321 atoms): 51 min on 16 vCPUs (AMD EPYC).", "Together these used 46 vCPU-hours."]}}